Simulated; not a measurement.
{"formula": "PbAl4O7", "space_group": "Pmn2_1", "property": "relaxed structure and formation energy", "method": {"name": "r²SCAN", "program": "dft", "known_error": "On oxides and halides in our tests, it missed measured formation enthalpies by 0.07 eV per atom and volumes by 1% on average. Its competing phases and elements may have used any of our builds. Put on one zero, their energies agreed within 0.13 meV per atom in nine of ten, but about one magnetic run in fifty ended in another state."}, "notes": ["A learned potential took the relaxation's first steps, and DFT finished it. No distortion of lower symmetry was looked for, except any that an order of spins or orbitals brings, so the crystal may be unstable against one.", "The values with spin–orbit coupling rest on a further run, with no atom moved. All the others leave it out. In our tests on four compounds of Pb, formation energies lay 0.12 eV per atom below measured enthalpies on average without the coupling, and 0.03 below with it.", "The hull is built from a list of measured and predicted phases of these elements, in the same method. Most of those were relaxed by a learned potential and then loosely by DFT, which in a few left the potential's cell as it was.", "Without spin–orbit coupling, which lowers free atoms of Tl, Pb, Bi and Po, the cohesive energy is too high.", "A label such as Al1 counts that element's sites, in the structure's order.", "The formation energy is relative to fcc Pb, fcc Al and O₂ molecules.", "Our list of phases has no other structure of this formula, so none was compared.", "The gap in r²SCAN is typically 20 to 30% too narrow, by our tests.", "With spin–orbit coupling a gap in r²SCAN is usually too narrow, so it needn't be nearer the real one than the gap without."], "values": {"formation_energy_eV_per_atom": -2.909, "energy_above_hull_meV_per_atom": 56, "cohesive_energy_eV_per_atom": 6.0, "band_gap_eV": 4.22, "gap_is_direct": false, "least_direct_gap_eV": 4.79, "density_g_per_cm3": 4.37, "volume_Å3_per_atom": 13.54, "magnetic_order": "none", "formation_energy_with_spin_orbit_eV_per_atom": -2.883, "band_gap_with_spin_orbit_eV": 3.93, "least_direct_gap_with_spin_orbit_eV": 4.38, "dimensions_of_bonding": 3, "is_polar": true, "nearest_neighbours_Å": {"Al–O": 1.71, "Pb–O": 2.31}, "neighbours": {"Pb": "3 O (1 at 2.31 and 2 at 2.40 Å) [PbO₃ trigonal pyramid]", "Al1 and Al2": "4 O at 1.71 to 1.81 Å [AlO₄ tetrahedron, angles 102 to 118°]", "O1 and O2": "2 Al at 1.75 to 1.76 Å (120 to 122° apart) and 1 Pb at 2.31 to 2.40 Å", "O3": "2 Al at 1.71 and 1.72 Å (125° apart)", "O4": "3 Al (1 at 1.79, 1 at 1.80 and 1 at 1.81 Å)"}, "shortest_distances_of_other_pairs_Å": {"Al–Al": 3.04, "Pb–Al": 3.51}, "lowest_mixture_of_other_formulas": [{"formula": "Al2O3", "space_group": "R-3c", "share_of_atoms": 0.833, "formation_energy_eV_per_atom": -3.308, "structure_is_from": "the Materials Project"}, {"formula": "PbO", "space_group": "P4/nmm", "share_of_atoms": 0.167, "formation_energy_eV_per_atom": -1.248, "structure_is_from": "the Materials Project"}], "energy_above_that_mixture_meV_per_atom": 56}, "structure": {"cell": {"a": 12.741, "b": 5.164, "c": 4.938}, "sites": [["Pb", "2a", 0, 0.1661, 0], ["Al", "4b", 0.1199, 0.6733, 0.3793], ["Al", "4b", 0.2475, 0.1739, 0.366], ["O", "2a", 0, 0.7992, 0.2667], ["O", "4b", 0.1312, 0.3441, 0.2949], ["O", "4b", 0.1389, 0.7187, 0.7205], ["O", "4b", 0.2212, 0.8629, 0.2169]], "relaxed_in": "r²SCAN", "before_relaxation": {"source": "a calculated one from the Alexandria database", "space_group": "Pmn2_1", "cell": {"a": 12.942, "b": 5.237, "c": 5.024}, "sites": [["Pb", "2a", 0, 0.162, 0], ["Al", "4b", 0.1205, 0.673, 0.3659], ["Al", "4b", 0.2477, 0.1711, 0.3512], ["O", "2a", 0, 0.7913, 0.255], ["O", "4b", 0.1327, 0.3447, 0.2859], ["O", "4b", 0.1397, 0.7263, 0.7024], ["O", "4b", 0.219, 0.8644, 0.1987]]}}, "notes_on_the_results": {"notes": ["Through its 3 O, Pb shares corners with 6 Al. Through its 4 O, Al1 shares corners with 2 Pb and 5 Al (Al–O–Al 116 to 125°). Through its 4 O, Al2 shares corners with 1 Pb and 6 Al (Al–O–Al 116 to 125°).", "The relaxed crystal is itself among the listed phases, one from Alexandria.", "No moments survive from a start with parallel spins.", "The band gap is indirect, from the zone-boundary point k = (0, 0.5, 0) to Γ. The least direct gap lies at Γ. Here k is in the reciprocal axes of the conventional cell."]}, "run_times": {"relaxation_and_ground_state": ["The learned potential PET-MAD, first guess at the structure, which DFT may not use (24 atoms): 17 s on 4 vCPUs (AMD EPYC).", "r²SCAN single point, 3 runs (24 atoms): from 17 s (18 k-points) to 28 s (120 k-points) on 4 vCPUs (Intel Xeon), summing to 66 s.", "r²SCAN relaxation (24 atoms, 32 k-points, 5 steps): 17 s on 16 vCPUs (Intel Xeon).", "r²SCAN single point with band energies (24 atoms, 32 k-points, bands at 71 k-points): 18 s on 16 vCPUs (Intel Xeon).", "r²SCAN single point with band energies (24 atoms, 32 k-points, bands at 9 k-points): 27 s on 4 vCPUs (Intel Xeon).", "r²SCAN+SOC single point with band energies, 2 runs (24 atoms, 18 k-points): 27 s (bands at 13 k-points) and 36 s (with a search for the band edges over many further k-points) on 16 vCPUs (Intel Xeon).", "Together these used 33 vCPU-minutes."]}}